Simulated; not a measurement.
{"formula": "Ca2Au3ZnGe4", "space_group": "P-4m2", "property": "electric field gradients and quadrupole couplings", "method": {"name": "r²SCAN", "program": "dft", "known_error": "These runs use's own PAW data, which differ from the ground state's."}, "notes": ["The gradients are for atoms at rest. Vzz is the tensor's principal value of largest size. A coupling is the size of eQVzz/h, for the isotope's tabulated quadrupole moment Q (Stone, IAEA, INDC(NDS)-0833, 2021). A site's number counts its element's sites in the structure's order.", "Spin–orbit coupling is left out, which can move the gradients at and beside Au. In our tests it moved some heavy elements' by next to nothing, and Bi's in Bi₂Se₃ by over half."], "caution": "Some of these results are doubtful; see the notes after them.", "values": {"sites": {"Ca": {"Vzz_1e21_V_per_m2": 1.34, "asymmetry": 0.0, "isotope": "43Ca", "quadrupole_coupling_size_MHz": 1.32, "highest_NQR_line_MHz": 0.283}, "Au1": {"Vzz_1e21_V_per_m2": -9.1, "asymmetry": 0.0, "Vzz_axis": "along c", "isotope": "197Au", "quadrupole_coupling_size_MHz": 120, "highest_NQR_line_MHz": 60.2}, "Au2": {"Vzz_1e21_V_per_m2": -17.1, "asymmetry": 0.03, "Vzz_axis": "along c (towards a neighbouring Ge)", "isotope": "197Au", "quadrupole_coupling_size_MHz": 226, "highest_NQR_line_MHz": 113}, "Zn": {"Vzz_1e21_V_per_m2": -2.65, "asymmetry": 0.0, "isotope": "67Zn", "quadrupole_coupling_size_MHz": 7.81, "highest_NQR_line_MHz": 2.34}, "Ge1": {"Vzz_1e21_V_per_m2": -7.67, "asymmetry": 0.0, "isotope": "73Ge", "quadrupole_coupling_size_MHz": 36.4, "highest_NQR_line_MHz": 6.06}, "Ge2": {"Vzz_1e21_V_per_m2": -7.49, "asymmetry": 0.0, "isotope": "73Ge", "quadrupole_coupling_size_MHz": 35.5, "highest_NQR_line_MHz": 5.92}, "Ge3": {"Vzz_1e21_V_per_m2": 2.39, "asymmetry": 0.19, "isotope": "73Ge", "quadrupole_coupling_size_MHz": 11.3, "highest_NQR_line_MHz": 1.88}}}, "structure": {"cell": {"a": 4.224, "c": 11.231}, "sites": [["Ca", "2g", 0, 0.5, 0.24], ["Au", "1a", 0, 0, 0], ["Au", "2g", 0, 0.5, 0.6432], ["Zn", "1b", 0.5, 0.5, 0], ["Ge", "1c", 0.5, 0.5, 0.5], ["Ge", "1d", 0, 0, 0.5], ["Ge", "2g", 0, 0.5, 0.8646]], "relaxed_in": "r²SCAN", "starting_structure": "a calculated one from the Alexandria database"}, "ground_state": {"method": "r²SCAN", "program": "dft", "energy_above_hull_meV_per_atom": 63, "magnetic_order": "none"}, "notes_on_the_results": {"notes": ["By Löwdin's projections in the DFT code, Au1's d orbitals hold 9.62 electrons, and dxy + dx²−y² − (dxz + dyz)/2 − dz² is +0.04, with z along the axis of Vzz; Au2's d orbitals hold 9.56 electrons, and dxy + dx²−y² − (dxz + dyz)/2 − dz² is +0.03, with z along the axis of Vzz. These counts move charge from anions to cations, so they compare only between sites with like neighbours, and to about 0.03 electron. A positive imbalance makes Vzz more positive, but uneven p orbitals, which aren't counted, often outweigh it.", "The gradient at Au1 and Au2 is less sure than the known error says. Those of linear gold(I) were 11 to 38% too small, and those of square-planar gold(III) up to 1.9 mm/s off, most of all where the measured one is near zero.", "At Ca, Zn, Ge1, Ge2 and Ge3, a coarser mesh of k-points may change the gradient by up to a quarter, or by 0.04 × 10²¹ V/m² where it is small."]}, "run_times": {"this_property": ["r²SCAN single point with electric field gradients (10 atoms, 1,960 k-points): 3.9 min on 4 vCPUs (Intel Xeon).", "r²SCAN single point with electric field gradients on a coarser k-mesh as a check (10 atoms, 968 k-points): 49 s on 4 vCPUs (Intel Xeon).", "r²SCAN single point (10 atoms, 432 k-points): 42 s on 4 vCPUs (AMD EPYC).", "Together these used 21 vCPU-minutes."]}}